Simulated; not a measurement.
{"formula": "C5H5NO3SZn", "space_group": "P2_1/c", "property": "Bader charges", "method": {"name": "r²SCAN+rVV10, with Bader's analysis of the density", "program": "our DFT code", "known_error": "In our tests on over 100 crystals, our DFT code's and VASP's mean charges of an element differed by 0.01 e in the median, and by about 0.3 e at most, in perchlorates, where our DFT code's match a calculation with all the electrons."}, "notes": ["Sites are numbered by element in the order of the structure's list, and are given only where an element's atoms differ by 0.05 e or more.", "A Bader charge is not an oxidation state: in a salt it's usually smaller, and in an alloy it also counts how the atoms share the space.", "Our own script averages the atoms' charges, and gives any maximum of the density on a bond between two like atoms of a non-metal or metalloid to those atoms.", "The remaining notes are on the crystal's structure and ground state.", "The gap in r²SCAN+rVV10 is typically 20 to 30% too narrow, by our tests."], "values": {"mean_charges_e": {"N": -1.36, "H": 0.11, "Zn": 1.35, "C": 0.18, "O": -1.36, "S": 2.62}, "charges_of_unlike_sites_e": {"C1": -0.02, "C2": 0.5, "C3": -0.02, "C4": 0.49, "C5": -0.03}, "mean_basin_volumes_Å3": {"N": 13.2, "H": 5.6, "Zn": 11.2, "C": 10.5, "O": 16.3, "S": 13.5}}, "structure": {"cell": {"a": 5.027, "b": 7.706, "c": 17.409, "beta": 96.29}, "sites": [["N", "4e", 0.2258, 0.0898, 0.3026], ["H", "4e", 0.1167, 0.0566, 0.7192], ["H", "4e", 0.1197, 0.0459, 0.863], ["H", "4e", 0.2496, 0.1158, 0.0821], ["H", "4e", 0.4008, 0.7566, 0.3279], ["H", "4e", 0.4284, 0.7351, 0.185], ["Zn", "4e", 0.2095, 0.0791, 0.4191], ["C", "4e", 0.0388, 0.4834, 0.6744], ["C", "4e", 0.038, 0.4889, 0.7539], ["C", "4e", 0.2426, 0.1069, 0.144], ["C", "4e", 0.4234, 0.1756, 0.2732], ["C", "4e", 0.4382, 0.1866, 0.1945], ["O", "4e", 0.1698, 0.6222, 0.07], ["O", "4e", 0.2529, 0.6673, 0.9367], ["O", "4e", 0.43, 0.2729, 0.4572], ["S", "4e", 0.2697, 0.7593, 0.015]], "relaxed_in": "r²SCAN+rVV10", "starting_structure": "a measured one from the Crystallography Open Database"}, "ground_state": {"method": "r²SCAN+rVV10", "program": "our DFT code", "energy_above_hull_meV_per_atom": 263, "magnetic_order": "none"}, "notes_on_the_results": {"notes": ["The remaining notes are on the crystal's structure and ground state.", "Its volume ends 9% smaller and its cell's b ends 12% shorter than in the measured structure from which it began. The calculation leaves out thermal and zero-point expansion."]}, "run_times": {"this_property": ["Our DFT code, r²SCAN+rVV10 single point with Bader charges (64 atoms, 75 k-points): 58 s on 16 vCPUs (AMD EPYC)."]}}